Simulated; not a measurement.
{"formula": "SrAlOsO6", "space_group": "P312", "property": "relaxed structure and formation energy", "method": {"name": "r²SCAN", "program": "dft", "known_error": "On oxides and halides in our tests, it missed measured formation enthalpies by 0.07 eV per atom and volumes by 1% on average. Its competing phases and elements may have used any of our builds. Put on one zero, their energies agreed within 0.13 meV per atom in nine of ten, but about one magnetic run in fifty ended in another state."}, "notes": ["A learned potential took the relaxation's first steps, and DFT finished it. No distortion of lower symmetry was looked for, except any that an order of spins or orbitals brings, so the crystal may be unstable against one.", "The values with spin–orbit coupling rest on a further run, with no atom moved and the spins started along c. All the others leave it out.", "The hull is built from a list of measured and predicted phases of these elements, in the same method. Most of those were relaxed by a learned potential and then loosely by DFT, which in a few left the potential's cell as it was.", "In our tests the cohesive energies of 22 transition metals missed by 0.4 eV per atom on average, and a compound carries its elements' errors in proportion.", "The formation energy is relative to fcc Sr (ferromagnetic in r²SCAN, unlike the real metal; the moments lower that metal by about 8 meV per Sr atom), fcc Al, hcp Os and O₂ molecules.", "Our list of phases has no other structure of this formula, so none was compared.", "Its gap is called direct or indirect in the zone of the magnetic cell, which is twice as large as the crystal's primitive cell and folds its bands.", "Its two gaps alone don't show whether spin–orbit coupling has inverted the bands.", "With spin–orbit coupling a gap in r²SCAN is usually too narrow, unless the bands are inverted, so it needn't be nearer the real one than the gap without.", "The magnetic orders were compared without spin–orbit coupling, which is strong on Os, and can change which is lowest.", "r²SCAN can choose the wrong magnetic order, or give one to a crystal that really has none."], "caution": "Some of these results are doubtful; see the notes after them.", "values": {"formation_energy_eV_per_atom": -2.202, "energy_above_hull_meV_per_atom": 20, "cohesive_energy_eV_per_atom": 5.6, "band_gap_eV": 0.38, "gap_is_direct": false, "least_direct_gap_eV": 0.41, "density_g_per_cm3": 5.65, "volume_Å3_per_atom": 13.08, "magnetic_order": "antiferromagnetic", "kind_of_order_is_decided_in_this_method": true, "net_moment_μB_per_formula_unit": 0.0, "formation_energy_with_spin_orbit_eV_per_atom": -2.205, "band_gap_with_spin_orbit_eV": 0.23, "dimensions_of_bonding": 3, "is_polar": false, "nearest_neighbours_Å": {"Os–O": 1.88, "Al–O": 1.89, "Sr–O": 2.54}, "neighbours": {"Sr": "6 O at 2.54 Å [SrO₆ octahedron, angles 84 to 96°]", "Al": "6 O at 1.89 Å [AlO₆ octahedron, angles 78 to 100°]", "Os": "6 O at 1.88 Å [OsO₆ octahedron, angles 79 to 100°]", "O": "1 Os at 1.88 Å, 1 Al at 1.89 Å (Os–O–Al 101°) and 1 Sr at 2.54 Å"}, "shortest_distances_of_other_pairs_Å": {"Al–Os": 2.91, "Sr–Al": 3.95, "Sr–Os": 3.95}, "lowest_mixture_of_other_formulas": [{"formula": "Sr3Os2O9", "space_group": "R-3m", "share_of_atoms": 0.389, "formation_energy_eV_per_atom": -2.127, "structure_is_from": "our own calculations"}, {"formula": "SrAl12O19", "space_group": "P6_3/mmc", "share_of_atoms": 0.296, "formation_energy_eV_per_atom": -3.321, "structure_is_from": "the Materials Project"}, {"formula": "OsO4", "space_group": "C2/c", "share_of_atoms": 0.185, "formation_energy_eV_per_atom": -1.023, "structure_is_from": "the Materials Project"}, {"formula": "SrOsO5", "space_group": "Pbcm", "share_of_atoms": 0.13, "formation_energy_eV_per_atom": -1.712, "structure_is_from": "our own calculations"}], "energy_above_that_mixture_meV_per_atom": 20}, "structure": {"cell": {"a": 5.046, "c": 5.339}, "sites": [["Sr", "1a", 0, 0, 0], ["Al", "1d", "1/3", "2/3", 0.5], ["Os", "1f", "2/3", "1/3", 0.5], ["O", "6l", 0.3903, 0.0015, 0.6981]], "relaxed_in": "r²SCAN", "before_relaxation": {"source": "a calculated one from the Alexandria database", "space_group": "P312", "cell": {"a": 5.101, "c": 5.412}, "sites": [["Sr", "1a", 0, 0, 0], ["Al", "1d", "1/3", "2/3", 0.5], ["Os", "1f", "2/3", "1/3", 0.5], ["O", "6l", 0.385, 0.001, 0.6965]]}}, "notes_on_the_results": {"notes": ["Through its 6 O, Sr shares corners with 6 Al and 6 Os. Through its 6 O, Al shares edges with 3 Os, and corners with 6 Sr. Through its 6 O, Os shares edges with 3 Al, and corners with 6 Sr.", "Without a U, the gap in r²SCAN of a compound with moments on an open d shell can be several times too narrow."]}, "run_times": {"relaxation_and_ground_state": ["The learned potential PET-MAD, first guess at the structure, which DFT may not use (9 atoms): 14 s on 4 vCPUs (AMD EPYC).", "r²SCAN single point, 10 runs: from 6 s (9 atoms, 5×5×5 k-mesh, light settings) to 25 s (9 atoms, 448 k-points, spin-polarised) on 4 vCPUs, summing to 2.4 min.", "r²SCAN single point, 5 runs (spin-polarised): from 9 s (18 atoms, 96 k-points, light settings) to 28 s (18 atoms, 256 k-points) on 16 vCPUs (Intel Xeon), summing to 1.8 min.", "r²SCAN relaxation, 2 runs (spin-polarised): 8 s (9 atoms, 6×6×6 k-mesh, 7 steps) and 37 s (18 atoms, 256 k-points, 5 steps) on 16 vCPUs.", "r²SCAN single point with band energies, 3 runs (18 atoms, spin-polarised): from 19 s (45 k-points, bands at 13 k-points) to 2.0 min (256 k-points, bands at 160 k-points) on 16 vCPUs (Intel Xeon), summing to 3.4 min.", "r²SCAN+SOC single point with band energies, 2 runs (18 atoms, 45 k-points): 41 s (bands at 13 k-points) and 43 s (with a search for the band edges over many further k-points) on 16 vCPUs (Intel Xeon).", "Together these used 2.1 vCPU-hours."]}}